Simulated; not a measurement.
{"film": "amorphous Ga₂O₃", "defect": "one H in an oxygen vacancy", "method": "Plane-wave PAW DFT in VASP 6.6.1, with the potentials In_d, Ga_d_GW, Zn, O and H, at 450 eV, in a periodic amorphous cell of about 72 metal atoms, made self-consistent at the one k-point (¼, ¼, ¼). Each run begins with a rough one in PBEsol, which in a charged cell gives a BRMIX warning, as it starts from neutral atoms. Every run is a single point at a structure that r²SCAN relaxed in our DFT code, in a cell that a learned potential had quenched. A defect's structure is a minimum from a search about one site. It needn't be the lowest there, nor its charge the stable one. The cell has one defect for about 100 O, and a uniform background cancels any charge. Its O are matched to the perfect film's by the least movement, which also names any vacant site, and a distance from the defect is from the nearest of that site and its H. r²SCAN and LAK are meta-GGAs, and HSE06 is a screened hybrid. A hyperfine coupling, as ESR or ENDOR sees it, is between the cell's one unpaired electron and a nucleus, with the atoms at rest, scalar relativity and no spin–orbit coupling. It has an isotropic (Fermi contact) part and a dipolar one, and its principal values include both. The core's polarisation is included for O, and left out for the metals. The nuclear g-factors are 5.586 for ¹H, −0.758 for ¹⁷O, 1.231 for ¹¹⁵In, 1.344 for ⁶⁹Ga and 0.350 for ⁶⁷Zn, from PySCF's table. An atom's spin is that within its own sphere, so the atoms' spins add up to less than one, and H's small sphere holds only about 37% of a neutral H atom's. The spread is the share of the atoms over which the spin lies, by the participation ratio of their spins' sizes. The pattern's standard deviation is that in field of all the ESR lines together, resolved splittings included, from the couplings of all the cell's In, Ga and H, taken as those isotopes, over all directions, at a g of 2 and in a much greater field. It isn't one line's width, and where one nucleus gives most of it, ESR may see separate lines. In, Ga and Zn count as bonded to O within 2.65, 2.35 and 2.5 Å, and to H within 2.45, 2.2 and 2.25, and H to O within 1.3.", "film's_making": "The film is modelled by 8 cubic, periodic and stoichiometric cells of 180 atoms, with no surface and no hydrogen of their own. A learned potential cooled each from a melt, at 10 K/ps from 1,900 to 700 K, at no pressure. r²SCAN relaxed the cells to zero pressure, though a cube keeps a shear stress of about 1 GPa, and aged them: it put a vacancy (neutral, and +2) or a proton at each O, or a hydride beside each metal atom, relaxed, undid that and relaxed again, and kept any form that was over 0.04 eV lower with no O–O or metal–metal bond. A wider search can still find lower ones. A sputtered or ALD film isn't made so, and its structure may differ.", "known_errors": "Such a form is almost never the stable one, and many sites have none. Of about 2,100, 99% lay over the mean of the two neighbouring charges in HSE06, and a neutral H atom by 1.7 to 3.2 eV. In eight small radicals in r²SCAN, each element's largest principal values were on average within 3% of those of PySCF with all electrons. In another, whose spin lies in a p orbital of O, r²SCAN's isotropic part there was 50% too large, and HSE06's 4%. At a Zn with spin in its d shell, the core's term that is left out can exceed the isotropic coupling. In six defects' cells in r²SCAN, four k-points moved the largest isotropic coupling by at most 3%, though in three the gap closed, so a larger cell, which wasn't tried, might not hold the electron so. LAK's and HSE06's values are at r²SCAN's structure, and would differ at their own. No second code has repeated a film.", "lab_check": "Against the largest principal values at ten nuclei, of interstitial Zn in ZnSe, H in CaF₂, muonium in MgO and the radicals ZnH, GaO and InO, HSE06's median miss was 5%, with eight within 30%, which passes our bars of 15% and three quarters. r²SCAN's was 5%, and LAK's 6%. But the only Ga and In among them, in GaO and InO, were 46 and 68% too small in HSE06, 30 and 44% in r²SCAN, and 10 and 12% in LAK. We found no measured coupling of a vacancy, or in a film.", "series": "Hyperfine couplings: single H atoms in oxygen vacancies in amorphous Ga₂O₃", "cell": {"name": "cell 2, site 154", "atoms_with_no_defect": "Ga72 O108", "side_Å": 12.88, "film's_density_g/cm³": 5.26}, "charge": "0", "hydrogen_is": "H on metal", "metals_about_the_vacant_site_in_the_perfect_film": "Ga3", "atoms_within_4_Å_of_the_defect_or_described_below,_by_their_numbers_in_this_cell,_xyz_in_Å": "the vacant site: -1.37 1.35 0.30; H 179: 0.00 0.00 0.00; Ga 46: -0.47 0.61 1.34; Ga 16: -1.70 2.62 -0.96; O 92: -2.20 0.06 1.84; O 120: -3.08 1.06 -1.18; Ga 61: -3.44 0.27 0.47; O 98: 0.32 2.27 1.91; O 111: 0.64 -0.06 2.78; O 105: 1.91 -2.02 -0.83; O 154: -0.56 4.07 -0.41; O 125: -0.71 2.30 -2.59; O 138: 2.65 1.07 -1.40; O 87: -2.92 -1.39 -0.52; O 100: -2.38 2.71 3.08; Ga 37: 0.44 3.94 1.13; Ga 35: 1.26 -1.80 -2.50; O 119: -3.36 3.62 -1.19; Ga 58: 1.10 -3.18 0.36; O 155: -4.60 1.80 1.21; O 83: 0.88 -0.21 -3.27; O 145: -0.59 -3.36 -0.35; Ga 56: 1.66 1.49 2.85; Ga 70: -0.76 0.72 -3.53; Ga 59: -3.95 3.19 2.25; O 77: 0.82 -2.90 2.19; Ga 51: 3.67 0.90 0.10; O 99: 3.18 1.05 1.89; Ga 26: -3.49 -0.75 -2.20; Ga 4: -4.45 2.12 -1.98; Ga 21: -2.43 -3.08 0.14; O 164: -0.89 4.73 2.23; O 161: 2.10 3.35 -0.06; Ga 13: -1.12 5.67 -1.09", "about_this_form": ["A wider search in r²SCAN has since found a lower form at this site and charge."], "electrons": "one more than O²⁻, OH⁻, H⁻ and H₂ need", "spin's_spread": {"r²SCAN": 0.027, "LAK": 0.028, "HSE06": 0.024}, "atom_with_the_most_spin_in_its_sphere": {"r²SCAN": "Ga 16", "LAK": "Ga 16", "HSE06": "Ga 16"}, "nuclei,_which_are_any_H_and_the_atoms_with_the_most_spin_or_contact_density": [{"nucleus": "¹H of atom 179", "neighbours_(and_how_many_O_each_metal_has)": "Ga at 1.54 Å (3 O); nearest O at 2.86 and 2.87 Å", "spin_in_s,_p_and_d": {"r²SCAN": "0.025 0.000 0.000", "LAK": "0.026 0.000 0.000", "HSE06": "0.023 0.000 0.000"}, "isotropic_coupling_MHz": {"r²SCAN": 101, "LAK": 102, "HSE06": 88}, "principal_values_MHz": {"r²SCAN": [98, 100, 105], "LAK": [99, 100, 106], "HSE06": [85, 86, 92]}}, {"nucleus": "⁶⁹Ga of atom 16", "neighbours": "O at 1.93, 1.94, 1.95 and 2.09 Å; nearest metal Ga at 2.97 Å", "from_the_defect_Å": 1.82, "in_the_perfect_film": "O at 1.85, 1.92, 1.92, 1.93 and 2.15 Å; nearest metal Ga at 2.97 Å", "moved_from_there_Å": 0.1, "spin_in_s,_p_and_d": {"r²SCAN": "0.147 0.094 0.008", "LAK": "0.148 0.093 0.007", "HSE06": "0.152 0.096 0.010"}, "isotropic_coupling_MHz": {"r²SCAN": 2925, "LAK": 2960, "HSE06": 2983}, "principal_values_MHz": {"r²SCAN": [2865, 2867, 3044], "LAK": [2894, 2897, 3087], "HSE06": [2920, 2922, 3106]}}, {"nucleus": "¹⁷O of atom 120", "neighbours_(and_how_many_O_each_metal_has)": "Ga at 1.87 Å (5 O), Ga at 1.90 Å (5 O), Ga at 2.09 Å (4 O), Ga at 2.11 Å (5 O)", "from_the_defect_Å": 2.28, "in_the_perfect_film": "Ga at 1.85 Å (5 O), Ga at 1.91 Å (5 O), Ga at 1.99 Å (5 O), Ga at 2.15 Å (5 O)", "moved_from_there_Å": 0.21, "spin_in_s,_p_and_d": {"r²SCAN": "0.013 0.056 0.000", "LAK": "0.012 0.061 0.000", "HSE06": "0.013 0.055 0.000"}, "isotropic_coupling_MHz": {"r²SCAN": -120, "LAK": -119, "HSE06": -121}, "principal_values_MHz": {"r²SCAN": [-108, -108, -143], "LAK": [-107, -108, -142], "HSE06": [-109, -110, -145]}}, {"nucleus": "¹⁷O of atom 154", "neighbours_(and_how_many_O_each_metal_has)": "Ga at 1.83 Å (5 O), Ga at 1.83 Å (4 O), Ga at 1.93 Å (4 O)", "from_the_defect_Å": 2.93, "in_the_perfect_film": "Ga at 1.82 Å (5 O), Ga at 1.83 Å (4 O), Ga at 1.93 Å (5 O)", "moved_from_there_Å": 0.13, "spin_in_s,_p_and_d": {"r²SCAN": "0.011 0.040 0.000", "LAK": "0.011 0.044 0.000", "HSE06": "0.011 0.039 0.000"}, "isotropic_coupling_MHz": {"r²SCAN": -102, "LAK": -100, "HSE06": -102}, "principal_values_MHz": {"r²SCAN": [-93, -94, -118], "LAK": [-92, -92, -117], "HSE06": [-93, -94, -118]}}, {"nucleus": "⁶⁹Ga of atom 46", "neighbours": "O at 1.88, 1.93 and 1.94 Å; H at 1.54 Å; nearest metal Ga at 2.76 Å", "from_the_defect_Å": 1.54, "in_the_perfect_film": "O at 1.85, 1.89, 1.92, 1.92 and 2.02 Å; nearest metal Ga at 2.83 Å", "moved_from_there_Å": 1.17, "spin_in_s,_p_and_d": {"r²SCAN": "-0.004 0.022 0.011", "LAK": "-0.006 0.019 0.012", "HSE06": "-0.004 0.024 0.011"}, "isotropic_coupling_MHz": {"r²SCAN": -95, "LAK": -125, "HSE06": -95}, "principal_values_MHz": {"r²SCAN": [-58, -112, -115], "LAK": [-86, -143, -145], "HSE06": [-57, -112, -115]}}, {"nucleus": "⁶⁹Ga of atom 13", "neighbours": "O at 1.80, 1.82, 1.83 and 1.85 Å; nearest metal Ga at 3.00 Å", "from_the_defect_Å": 4.55, "in_the_perfect_film": "O at 1.81, 1.82, 1.83 and 1.85 Å; nearest metal Ga at 3.01 Å", "moved_from_there_Å": 0.06, "spin_in_s,_p_and_d": {"r²SCAN": "0.006 0.005 0.001", "LAK": "0.005 0.005 0.002", "HSE06": "0.005 0.005 0.001"}, "isotropic_coupling_MHz": {"r²SCAN": 112, "LAK": 100, "HSE06": 94}, "principal_values_MHz": {"r²SCAN": [108, 108, 119], "LAK": [96, 97, 108], "HSE06": [90, 90, 101]}}, {"nucleus": "⁶⁹Ga of atom 26", "neighbours": "O at 1.87, 1.88, 1.93, 1.94 and 2.11 Å; nearest metal Ga at 2.85 Å", "from_the_defect_Å": 3.89, "in_the_perfect_film": "O at 1.88, 1.92, 1.92, 1.93 and 1.99 Å; nearest metal Ga at 2.81 Å", "moved_from_there_Å": 0.11, "spin_in_s,_p_and_d": {"r²SCAN": "0.003 0.002 0.001", "LAK": "0.003 0.001 0.001", "HSE06": "0.002 0.002 0.001"}, "isotropic_coupling_MHz": {"r²SCAN": 61.8, "LAK": 50.3, "HSE06": 47.7}, "principal_values_MHz": {"r²SCAN": [59.9, 60.2, 65.2], "LAK": [48.4, 48.7, 53.9], "HSE06": [45.9, 46.1, 51.1]}}], "ESR_pattern's_standard_deviation_mT": {"whole": {"r²SCAN": 117.2, "LAK": 118.5, "HSE06": 119.4}, "without_the_nucleus_that_adds_most": {"r²SCAN": 8.5, "LAK": 8.3, "HSE06": 7.2}}, "run_times": ["r²SCAN single point with spin, and hyperfine couplings, in VASP (180 atoms): 1,412 s on 16 vCPUs (Intel Xeon).", "LAK single point with spin, and hyperfine couplings, in VASP (180 atoms): 1,806 s on 16 vCPUs (AMD EPYC).", "HSE06 single point with spin, and hyperfine couplings, in VASP (180 atoms): 5,159 s on 32 vCPUs (AMD EPYC)."]}